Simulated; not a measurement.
{"material": "GaN with Zn on 8.33% of the cation sites and Zr on 8.33% of the cation sites, stress-free", "wanted": "its permittivity, stiffness and piezoelectric constants", "series": ["Wurtzites with 4 Zn on cation sites and 4 Zr on cation sites, in a cell of 48 formula units, stress-free: the host changes", "GaN with 4 X on cation sites and 4 Zr on cation sites, in a cell of 48 formula units, stress-free: the element X changes", "GaN with 4 Zn on cation sites and 4 X on cation sites, in a cell of 48 formula units, stress-free: the element X changes", "GaN with n Zn on cation sites and n Zr on cation sites, in a cell of 48 formula units, stress-free: the number n changes"], "method": "Plane-wave PAW DFT in our DFT code, at 0 K, in a neutral periodic cell of 48 formula units, Ga40Zn4Zr4N48, with a smooth cutoff centred at 570 eV (510 in HSE06). Structures were searched with the learned potential PET-MAD, and relaxed on the forces of r²SCAN+rVV10. The cations are in one fixed quasi-random arrangement. The cell's a and c are relaxed, and it keeps its hexagonal shape. Values in r²SCAN, PBEsol, LDA and HSE06 are each relaxed again in that functional, on its own lattice. Gaps are between the last filled and the first empty level on four k-points that include Γ, after a search for lower electronic states. Optical permittivities and Born charges are by perturbation theory, on k-points that our DFT code refines. The ions' harmonic response, the stiffness and the Berry phases are by finite differences on a shifted 2×2×2 k-mesh, and in HSE06 on those four points.", "definitions": "Permittivities are relative and at fixed strain, stiffnesses are at fixed field, and piezoelectric constants are the proper ones. All are those of one domain, with no part from moving walls, hopping defects or a change of phase. Axis 3 is c, from a cation to the anion that it bonds along c, and the tensors are averaged about it. d33f = e33/C33 and e31f = e31 − e33·C13/C33 are a clamped film's, kt² = e33²/(e33² + ε₀·ε33·C33), and the sound speed is the longitudinal one at open circuit. The effective polar frequency is that at which one vibration with all the Born charges' strength would give the ions' part of the permittivity. The shifts are means along axis 3, for a field or a strain along it, and linearity is tested only there. Coordinations are Hoppe's effective ones.", "known_errors": ["Mean errors of r²SCAN+rVV10 against measurements at room temperature, with marks that were set beforehand: undoped wurtzites' stiffness, 5% on 15 values (mark 10%); undoped wurtzites' piezoelectric constants, 17% on 6 values (mark 20%); undoped wurtzites' static permittivity, 8% on 5 values (mark 15%); d33 in wurtzite alloys other than AlScN, 57% on 4 values (mark 30%), which misses; their gain in d33, 37% on 6 changes with doping (mark 50%); wurtzites' optical permittivity, 12% on 11 values (mark 10%) and 37% on 5 changes with doping (mark 50%), which misses.", "For GaN alone, the sizes were off by these amounts: static permittivity +0 to +1% (2 values); stiffness −2 to +5% (5 values); optical permittivity +1% (1 value).", "Most alloys' measured values are films' or resonators', and laboratories differ by up to about half, so that error may not all be the method's. Strained films, GaN's piezoelectric constants and hosts other than AlN, GaN and ZnO weren't checked against measurements.", "Against denser k-meshes, in three alloys, the semilocal permittivities, stiffnesses and e33 moved by 0.2% at most, and the shears' e by under 2%.", "In 8 polar cells VASP, along our DFT code's patterns of shifts, differed on average by 12.6% in the ions' part of ε33, 1.2% in e33 and 0.3% in C33.", "In 12 nitride alloys, the standard deviation between two or three quasi-random arrangements was 0 to 8% in e33, 1 to 12% in d33f and 0 to 5% in ε33."], "phases": {"wurtzite": {"static_permittivity_33": {"r²SCAN+rVV10": 12.95, "r²SCAN": 13.07, "PBEsol": 13.79, "LDA": 13.29, "HSE06": 12.85}, "static_permittivity_11": {"r²SCAN+rVV10": 10.41, "r²SCAN": 10.48, "PBEsol": 11.05, "LDA": 10.65, "HSE06": 10.07}, "optical_permittivity_33": {"r²SCAN+rVV10": 5.97, "r²SCAN": 5.96, "PBEsol": 6.55, "LDA": 6.37, "HSE06": 5.55}, "optical_permittivity_11": {"r²SCAN+rVV10": 5.75, "r²SCAN": 5.74, "PBEsol": 6.28, "LDA": 6.11, "HSE06": 5.36}, "e33_C_per_m2": {"r²SCAN+rVV10": 1.2, "r²SCAN": 1.12, "PBEsol": 1.19, "LDA": 1.27, "HSE06": 1.18}, "e31_C_per_m2": {"r²SCAN+rVV10": -0.51, "r²SCAN": -0.48, "PBEsol": -0.51, "LDA": -0.55, "HSE06": -0.49}, "e15_C_per_m2": {"r²SCAN+rVV10": -0.31, "r²SCAN": -0.27, "PBEsol": -0.29, "LDA": -0.32, "HSE06": -0.28}, "d33_pm_per_V": {"r²SCAN+rVV10": 5.1, "r²SCAN": 4.7, "PBEsol": 5.3, "LDA": 5.4, "HSE06": 5.0}, "d31_pm_per_V": {"r²SCAN+rVV10": -2.3, "r²SCAN": -2.1, "PBEsol": -2.4, "LDA": -2.5, "HSE06": -2.2}, "d15_pm_per_V": {"r²SCAN+rVV10": -3.6, "r²SCAN": -3.2, "PBEsol": -3.7, "LDA": -3.9, "HSE06": -3.2}, "d33f_pm_per_V": {"r²SCAN+rVV10": 3.59, "r²SCAN": 3.4, "PBEsol": 3.77, "LDA": 3.76, "HSE06": 3.57}, "e31f_C_per_m2": {"r²SCAN+rVV10": -0.9, "r²SCAN": -0.83, "PBEsol": -0.89, "LDA": -0.97, "HSE06": -0.86}, "thickness_coupling_kt2_percent": {"r²SCAN+rVV10": 3.6, "r²SCAN": 3.2, "PBEsol": 3.5, "LDA": 3.9, "HSE06": 3.6}, "C33_GPa": {"r²SCAN+rVV10": 335, "r²SCAN": 331, "PBEsol": 316, "LDA": 338, "HSE06": 331}, "C11_GPa": {"r²SCAN+rVV10": 326, "r²SCAN": 324, "PBEsol": 309, "LDA": 329, "HSE06": 330}, "C12_GPa": {"r²SCAN+rVV10": 139, "r²SCAN": 134, "PBEsol": 131, "LDA": 141, "HSE06": 135}, "C13_GPa": {"r²SCAN+rVV10": 108, "r²SCAN": 104, "PBEsol": 103, "LDA": 112, "HSE06": 106}, "C44_GPa": {"r²SCAN+rVV10": 84, "r²SCAN": 85, "PBEsol": 79, "LDA": 83, "HSE06": 88}, "sound_speed_along_c_km_per_s": {"r²SCAN+rVV10": 7.58, "r²SCAN": 7.54, "PBEsol": 7.37, "LDA": 7.53, "HSE06": 7.56}, "gap_eV": {"r²SCAN+rVV10": 2.05, "r²SCAN": 2.05, "PBEsol": 1.61, "LDA": 1.8, "HSE06": 2.92}, "lattice_constants_A": {"r²SCAN+rVV10": [3.224, 5.194], "r²SCAN": [3.231, 5.206], "PBEsol": [3.227, 5.202], "LDA": [3.197, 5.156], "HSE06": [3.232, 5.197]}, "what_explains_them_in_r²SCAN+rVV10": {"c_over_a": 1.611, "mean_u": 0.38, "least_and_most_buckling_of_a_column_A": [0.46, 0.67], "volume_per_cation_site_A3": 23.37, "density_g_per_cm3": 6.051, "by_element": {"Ga": {"coordination": 4.0, "bond_A": 1.948, "bader_charge_e": 1.66, "born_charge_11_33_e": [2.68, 2.8], "shift_against_N_pm_per_MV_per_cm": 0.27, "shift_against_N_pm_per_percent_of_strain": 0.87}, "Zn": {"coordination": 4.0, "bond_A": 2.034, "bader_charge_e": 1.11, "born_charge_11_33_e": [1.92, 2.11], "shift_against_N_pm_per_MV_per_cm": 0.33, "shift_against_N_pm_per_percent_of_strain": 1.0}, "Zr": {"coordination": 4.0, "bond_A": 2.058, "bader_charge_e": 2.3, "born_charge_11_33_e": [3.83, 4.44], "shift_against_N_pm_per_MV_per_cm": 0.54, "shift_against_N_pm_per_percent_of_strain": 2.49}, "N": {"coordination": 3.9, "bond_A": 1.963, "bader_charge_e": -1.67, "born_charge_11_33_e": [-2.71, -2.88]}}, "effective_polar_frequency_11_33_per_cm": [535, 466], "ions'_part_of_the_permittivity_33": {"linear": 6.98, "between fields of ±1 MV/cm": 6.98}, "with_the_ions_clamped": {"e33_C_per_m2": -0.92, "C33_GPa": 427}, "ions'_part_of_e33_C_per_m2": {"linear": 2.12, "between strains of ±0.5%": 2.12}}}}, "changes": {"from": "GaN, stress-free", "the wurtzite phase's static permittivity along c": {"r²SCAN+rVV10": 2.41, "r²SCAN": 2.44, "PBEsol": 2.6, "LDA": 2.59, "HSE06": 2.57, "methods_agree_on_the_sign": "yes"}, "the wurtzite phase's e33, in C/m²": {"r²SCAN+rVV10": 0.41, "r²SCAN": 0.39, "PBEsol": 0.44, "LDA": 0.46, "HSE06": 0.41, "methods_agree_on_the_sign": "yes"}, "the wurtzite phase's d33 with its plane clamped, in pm/V": {"r²SCAN+rVV10": 1.63, "r²SCAN": 1.58, "PBEsol": 1.81, "LDA": 1.78, "HSE06": 1.65, "methods_agree_on_the_sign": "yes"}, "the wurtzite phase's thickness coupling kt², in %": {"r²SCAN+rVV10": 2.0, "r²SCAN": 1.8, "PBEsol": 2.0, "LDA": 2.2, "HSE06": 2.0, "methods_agree_on_the_sign": "yes"}, "the wurtzite phase's C33, in GPa": {"r²SCAN+rVV10": -69, "r²SCAN": -68, "PBEsol": -66, "LDA": -71, "HSE06": -70, "methods_agree_on_the_sign": "yes"}}, "r²SCAN+rVV10_structure_of_the_wurtzite_phase": {"cell_A": [[9.671, 0.0, 0.0], [0.0, 11.167, 0.0], [0.0, 0.0, 10.387]], "fractional_positions": {"Ga": "0.9987 0.9995 0.9980; 0.1664 0.2468 0.9986; 0.0021 0.1619 0.2514; 0.1659 0.4086 0.2502; 0.0002 0.9989 0.5020; 0.1657 0.2436 0.5026; 0.0001 0.1655 0.7499; 0.1653 0.4134 0.7522; 0.0041 0.5022 0.9949; 0.1614 0.7549 0.9934; 0.0013 0.6721 0.2542; 0.1642 0.9247 0.2527; 0.9980 0.5006 0.5068; 0.1633 0.7583 0.5048; 0.0013 0.6682 0.7485; 0.1674 0.9190 0.7493; 0.3340 0.0002 0.9977; 0.5014 0.2476 0.9980; 0.3324 0.1663 0.2512; 0.4999 0.4040 0.2501; 0.5018 0.2420 0.5033; 0.3348 0.1642 0.7498; 0.3337 0.4939 0.9961; 0.4997 0.7558 0.9887; 0.5000 0.9290 0.2540; 0.5005 0.7591 0.5083; 0.4985 0.9195 0.7499; 0.8317 0.2444 0.9936; 0.6655 0.1595 0.2513; 0.6677 0.9985 0.5019; 0.8334 0.2453 0.5054; 0.6645 0.1655 0.7507; 0.8332 0.4161 0.7530; 0.6623 0.4985 0.9897; 0.8369 0.7538 0.9932; 0.8352 0.9234 0.2516; 0.6708 0.4981 0.5105; 0.8362 0.7529 0.5063; 0.6670 0.6682 0.7495; 0.8338 0.9184 0.7513", "Zn": "0.3326 0.0019 0.5023; 0.5005 0.4120 0.7520; 0.3319 0.6694 0.7570; 0.6667 0.9998 0.9989", "Zr": "0.3274 0.6700 0.2300; 0.3346 0.4987 0.5021; 0.8370 0.4121 0.2445; 0.6685 0.6733 0.2484", "N": "0.9996 0.0018 0.1872; 0.1636 0.2472 0.1878; 0.9984 0.1654 0.4392; 0.1558 0.4121 0.4381; 0.9993 0.0015 0.6889; 0.1658 0.2485 0.6901; 0.0003 0.1660 0.9381; 0.1658 0.4140 0.9408; 0.0109 0.5068 0.1866; 0.1530 0.7610 0.1851; 0.9996 0.6652 0.4411; 0.1598 0.9168 0.4365; 0.9998 0.4995 0.6930; 0.1612 0.7541 0.6895; 0.0003 0.6659 0.9372; 0.1657 0.9189 0.9391; 0.3314 0.0019 0.1885; 0.5021 0.2433 0.1885; 0.3328 0.1751 0.4356; 0.5136 0.4113 0.4378; 0.3319 0.9999 0.6950; 0.4998 0.2424 0.6870; 0.3329 0.1674 0.9402; 0.4985 0.4147 0.9467; 0.3336 0.4864 0.1949; 0.5012 0.7645 0.1830; 0.3333 0.6767 0.4336; 0.5063 0.9163 0.4382; 0.3257 0.4980 0.6929; 0.5045 0.7526 0.6921; 0.3305 0.6647 0.9642; 0.4943 0.9167 0.9361; 0.6686 0.9986 0.1943; 0.8340 0.2389 0.1856; 0.6698 0.1651 0.4395; 0.8348 0.4151 0.4435; 0.6686 0.9997 0.6892; 0.8338 0.2506 0.6917; 0.6661 0.1717 0.9360; 0.8352 0.4169 0.9461; 0.6585 0.4975 0.1849; 0.8431 0.7562 0.1853; 0.6678 0.6656 0.4464; 0.8346 0.9154 0.4399; 0.6730 0.5027 0.6938; 0.8344 0.7509 0.6916; 0.6676 0.6675 0.9429; 0.8395 0.9149 0.9365"}}, "run_times": ["one phase's search with PET-MAD, and its r²SCAN+rVV10 relaxations in our DFT code (96 atoms): 164 s on 4 vCPUs (AMD EPYC).", "one phase's search with PET-MAD, and its r²SCAN+rVV10 relaxations in our DFT code (96 atoms): 124 s on 8 vCPUs (AMD EPYC).", "r²SCAN+rVV10 relaxations and responses to fields and strains, for 1 phase, in our DFT code (96 atoms): 127 s on one H200.", "the phases relaxed again in r²SCAN, in our DFT code, with steps from PET-MAD (96 atoms): 54 s on 4 vCPUs (AMD EPYC).", "r²SCAN relaxations and responses to fields and strains, for 1 phase, in our DFT code (96 atoms): 85 s on one H100.", "the phases relaxed again in PBEsol, in our DFT code, with steps from PET-MAD (96 atoms): 45 s on 4 vCPUs (AMD EPYC).", "PBEsol relaxations and responses to fields and strains, for 1 phase, in our DFT code (96 atoms): 68 s on one H200.", "the phases relaxed again in LDA, in our DFT code, with steps from PET-MAD (96 atoms): 43 s on 4 vCPUs (AMD EPYC).", "LDA relaxations and responses to fields and strains, for 1 phase, in our DFT code (96 atoms): 75 s on one H200.", "HSE06 relaxations and responses to fields and strains, for 1 phase, in our DFT code (96 atoms): 213 s on one H200."]}